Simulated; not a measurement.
{"formula": "Hf3Au5", "space_group": "P4/mmm", "property": "relaxed structure and formation energy", "method": {"name": "r²SCAN", "program": "our DFT code", "known_error": "On alloys and other crystals with few anions or none in our tests, it missed measured formation enthalpies by 0.05 eV per atom and volumes by 1.5% on average. Its competing phases and elements may have used any of our builds. Put on one zero, their energies agreed within 0.13 meV per atom in nine of ten, but about one magnetic run in fifty ended in another state."}, "notes": ["A learned potential took the relaxation's first steps, and DFT finished it. No distortion of lower symmetry was looked for, except any that an order of spins or orbitals brings, so the crystal may be unstable against one.", "The values with spin–orbit coupling rest on a further run, with no atom moved and the spins started along c. All the others leave it out. In our tests on six compounds, our DFT code and VASP differed by 0.01 eV per atom on average in the coupling's effect on the formation energy.", "The hull is built from a list of measured and predicted phases of these elements, in the same method. Most of those were relaxed by a learned potential and then loosely by DFT, which in a few left the potential's cell as it was.", "In our tests the cohesive energies of 22 transition metals missed by 0.4 eV per atom on average, and a compound carries its elements' errors in proportion.", "The states at the Fermi level are averaged over about 0.1 eV.", "A label such as Hf1 counts that element's sites, in the structure's order.", "The formation energy is relative to hcp Hf and fcc Au.", "Our list of phases has no other structure of this formula, so none was compared."], "caution": "Some of these results are doubtful; see the notes after them.", "structure": {"cell": {"a": 3.524, "c": 12.004}, "sites": [["Hf", "1a", 0, 0, 0], ["Hf", "2h", 0.5, 0.5, 0.3647], ["Au", "1b", 0, 0, 0.5], ["Au", "2g", 0, 0, 0.2451], ["Au", "2h", 0.5, 0.5, 0.121]], "relaxed_in": "r²SCAN", "before_relaxation": {"source": "a calculated one from the Alexandria database", "space_group": "P4/mmm", "cell": {"a": 3.549, "c": 12.082}, "sites": [["Hf", "1a", 0, 0, 0], ["Hf", "2h", 0.5, 0.5, 0.3656], ["Au", "1b", 0, 0, 0.5], ["Au", "2g", 0, 0, 0.2458], ["Au", "2h", 0.5, 0.5, 0.1209]]}}, "values": {"formation_energy_eV_per_atom": -0.564, "energy_above_hull_meV_per_atom": 35, "cohesive_energy_eV_per_atom": 5.09, "band_gap_eV": 0.0, "states_at_fermi_level_per_eV_per_atom": 0.45, "unenhanced_sommerfeld_coefficient_mJ_per_K2_per_mol_of_atoms": 1.07, "density_g_per_cm3": 16.93, "volume_Å3_per_atom": 18.63, "magnetic_order": "ferromagnetic", "kind_of_order_is_decided_in_this_method": false, "net_moment_μB_per_formula_unit": 0.32, "formation_energy_with_spin_orbit_eV_per_atom": -0.599, "band_gap_with_spin_orbit_eV": 0.0, "dimensions_of_bonding": 3, "is_polar": false, "nearest_neighbours_Å": {"Hf–Au": 2.88}, "neighbours": {"Hf1": "10 Au (8 at 2.88 and 2 at 2.94 Å) and 4 Hf at 3.52 Å", "Hf2": "9 Au (4 at 2.88, 1 at 2.93 and 4 at 2.97 Å) and 5 Hf (1 at 3.25 and 4 at 3.52 Å)", "Au1": "8 Hf at 2.97 Å and 6 Au (2 at 3.06 and 4 at 3.52 Å)", "Au2": "5 Hf (4 at 2.88 and 1 at 2.94 Å) and 5 Au (4 at 2.90 and 1 at 3.06 Å)", "Au3": "5 Hf (4 at 2.88 and 1 at 2.93 Å) and 5 Au at 2.90 Å"}, "lowest_mixture_of_other_formulas": [{"formula": "Hf7Au10", "space_group": "Cmce", "share_of_atoms": 0.531, "formation_energy_eV_per_atom": -0.603, "structure_is_from": "the Materials Project"}, {"formula": "HfAu2", "space_group": "I4/mmm", "share_of_atoms": 0.469, "formation_energy_eV_per_atom": -0.596, "structure_is_from": "the Materials Project"}], "energy_above_that_mixture_meV_per_atom": 35}, "notes_on_the_results": {"notes": ["The relaxed crystal is itself among the listed phases, one from Alexandria.", "The magnetic order is undecided, since the lowest states are too close to rank with confidence. DFT often gives a metal weak moments that the real one lacks, so this one's may not be real.", "Its states at the Fermi level have no value with spin–orbit coupling, since the ground state and the further runs with it and without it don't all have the same net moment, which may or may not be the coupling's doing.", "The moments vanish in a run with spin–orbit coupling, so the magnetic order that is given may exist only without it."]}, "run_times": {"relaxation_and_ground_state": ["The learned potential PET-MAD, first guess at the structure, which DFT may not use (8 atoms): 8 s on 4 vCPUs (Intel Xeon).", "Our DFT code, r²SCAN single point, 13 runs: from 9 s (8 atoms, 200 k-points, light settings) to 73 s (16 atoms, 98 k-points, spin-polarised, light settings) on 4 vCPUs (AMD EPYC), summing to 5.9 min.", "Our DFT code, r²SCAN single point (16 atoms, 100 k-points, spin-polarised, light settings): 15 s on 16 vCPUs (AMD EPYC).", "Our DFT code, r²SCAN relaxation, 2 runs (8 atoms, 256 k-points, spin-polarised, 5 steps): 19 to 24 s each on 16 vCPUs (AMD EPYC).", "Our DFT code, r²SCAN single point with band energies (8 atoms, 588 k-points, bands at 156 k-points, spin-polarised): 25 s on 16 vCPUs (AMD EPYC).", "Our DFT code, r²SCAN single point with density of states (8 atoms, 128 k-points, 1,024-point k-mesh for the density of states, spin-polarised): 14 s on 16 vCPUs (AMD EPYC).", "Our DFT code, r²SCAN+SOC single point with density of states, 2 runs (8 atoms, 128 k-points, 1,024-point k-mesh for the density of states): 40 to 51 s each on 16 vCPUs (AMD EPYC).", "Our DFT code, r²SCAN+SOC single point with density of states (8 atoms, 128 k-points, 1,024-point k-mesh for the density of states): 5.6 min on 16 vCPUs (AMD EPYC).", "Together these used 2.7 vCPU-hours."]}}